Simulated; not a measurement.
{"formula": "CaPd4B", "space_group": "Pnma", "property": "electric field gradients and quadrupole couplings", "method": {"name": "r²SCAN", "program": "our DFT code", "known_error": "In our tests on 74 crystals, 83 quadrupole couplings of various elements lay typically 10% from the measured ones, and within 25% four times in five, though small ones can be far off."}, "notes": ["The gradients are for atoms at rest. Vzz is the tensor's principal value of largest size. A coupling is the size of eQVzz/h, for the isotope's tabulated quadrupole moment Q (Stone, IAEA, INDC(NDS)-0833, 2021). A site's number counts its element's sites in the structure's order."], "caution": "Some of these results are doubtful; see the notes after them.", "values": {"sites": {"Ca": {"Vzz_1e21_V_per_m2": 1.74, "asymmetry": 0.79, "isotope": "43Ca", "quadrupole_coupling_size_MHz": 1.72, "highest_NQR_line_MHz": 0.343}, "Pd1": {"Vzz_1e21_V_per_m2": -8.25, "asymmetry": 0.69, "isotope": "105Pd", "quadrupole_coupling_size_MHz": 132, "highest_NQR_line_MHz": 36.7}, "Pd2": {"Vzz_1e21_V_per_m2": -4.73, "asymmetry": 0.33, "isotope": "105Pd", "quadrupole_coupling_size_MHz": 75.6, "highest_NQR_line_MHz": 22.2}, "Pd3": {"Vzz_1e21_V_per_m2": -8.82, "asymmetry": 0.22, "isotope": "105Pd", "quadrupole_coupling_size_MHz": 141, "highest_NQR_line_MHz": 41.8}, "B": {"Vzz_1e21_V_per_m2": -0.65, "asymmetry": 0.66, "Vzz_axis": "at 42° to its shortest bond (to Pd)", "isotope": "11B", "quadrupole_coupling_size_MHz": 0.638, "highest_NQR_line_MHz": 0.341}}}, "structure": {"cell": {"a": 6.044, "b": 5.432, "c": 11.729}, "sites": [["Ca", "4c", 0.1913, 0.25, 0.1592], ["Pd", "4c", 0.1214, 0.25, 0.7341], ["Pd", "4c", 0.4429, 0.25, 0.5561], ["Pd", "8d", 0.1613, 0.5003, 0.4113], ["B", "4c", 0.1025, 0.25, 0.553]], "relaxed_in": "r²SCAN", "starting_structure": "a guess, made by putting other elements into another crystal's structure, and relaxing or resizing it with learned potentials"}, "ground_state": {"method": "r²SCAN", "program": "our DFT code", "energy_above_hull_meV_per_atom": 31, "magnetic_order": "none"}, "notes_on_the_results": {"notes": ["By Löwdin's projections, B's p orbital along the axis of Vzz holds 0.89 electrons, and the two across it 0.77 each on average. These counts move charge from anions to cations, so they compare only between sites with like neighbours, and to about 0.03 electron. In our tests an imbalance of under 0.2 electron followed the gradient poorly.", "The gradient at Pd1, Pd2 and Pd3 is what is left of large parts that cancel. In our repeats of gradients over 0.3 × 10²¹ V/m² that passed our other checks, our DFT code's and VASP's sizes differed by over a quarter at 3 of 36 sites of Pd and 12 of 55 of Pt.", "At Ca, Pd1, Pd2 and Pd3, a coarser mesh of k-points may change the gradient by up to a quarter, or by 0.04 × 10²¹ V/m² where it is small.", "The remaining notes are on the crystal's structure and ground state.", "Learned potentials relaxed some other structures of this formula and put them higher, and DFT didn't calculate them, so one may still be lower."]}, "run_times": {"this_property": ["Our DFT code, r²SCAN single point with electric field gradients, 2 runs (24 atoms): 33 s (252 k-points) and 65 s (504 k-points) on 16 vCPUs (Intel Xeon).", "Our DFT code, r²SCAN single point (24 atoms, 252 k-points): 35 s on 16 vCPUs (Intel Xeon).", "Together these used 35 vCPU-minutes."]}}